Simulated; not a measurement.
{"formula": "Sr3FeRhO6", "space_group": "R-3c", "property": "infrared spectrum", "method": {"name": "r²SCAN+U (U = 2.5 eV on Fe), from the harmonic vibrations at Γ and the Born charges, with those charges from Berry phases, and with the electronic permittivity in HSE06", "program": "dft", "known_error": "In our tests of r²SCAN on 200 measured infrared and Raman lines of 41 crystals, half of the frequencies were within 1.6% and nine in ten within 7%, soft ones worst, but no intensity was compared with a measurement; none of those tests was on a magnet."}, "notes": ["In our tests HSE06's electronic permittivity was 5% below the measured one in MnO, and 7 to 25% below PBEsol+U's in four oxides.", "By symmetry, the optical modes are 4A1g + 10Eg, seen in Raman spectra alone; 6A2u + 11Eu, seen in infrared spectra alone; and 5A1u + 6A2g, seen in neither.", "Only a few kinds of bond are examined in naming a mode's motion, so it may also stretch others.", "The lines are at their harmonic, transverse frequencies. Stability away from Γ wasn't calculated. Intensities are areas, averaged over directions and for a mole of the formula as it's written. A relative one has the largest as 100, and is null where symmetry forbids the line. Brackets give the direction of the field that is absorbed. Only the main shares of the kinetic energy are given.", "The remaining notes are on the crystal's structure and ground state.", "In our tests on oxides, the gap in r²SCAN with a U missed measured ones by 0.5 eV on average, and was about as often too wide as too narrow.", "r²SCAN+U can choose the wrong magnetic order, or give one to a crystal that really has none."], "caution": "Some of these results are doubtful; see the notes after them.", "structure": {"cell": {"a": 9.599, "c": 10.982}, "sites": [["Sr", "18e", 0.3702, 0, 0.25], ["Fe", "6a", 0, 0, 0.25], ["Rh", "6b", 0, 0, 0], ["O", "36f", 0.0198, 0.1704, 0.3786]], "relaxed_in": "r²SCAN+U (U = 2.5 eV on Fe)", "starting_structure": "a guess, made by putting other elements into another crystal's structure, and relaxing or resizing it with learned potentials"}, "values": {"infrared_active_lines": 17, "strongest_line_cm-1": 563, "its_intensity_km_per_mol": 1464, "total_intensity_km_per_mol": 6860, "highest_polar_longitudinal_frequency_cm-1": 640, "lines": [{"frequency_cm-1": 111, "symmetry": "A2g", "relative_intensity": null, "raman_active": false, "kinetic_energy": "Sr 96%"}, {"frequency_cm-1": 118, "symmetry": "Eg", "relative_intensity": null, "raman_active": true, "kinetic_energy": "Sr 94%"}, {"frequency_cm-1": 124, "symmetry": "A2u (∥ c)", "relative_intensity": 0, "raman_active": false, "kinetic_energy": "Sr 93%"}, {"frequency_cm-1": 124, "symmetry": "Eu (⊥ c)", "relative_intensity": 0, "raman_active": false, "kinetic_energy": "Sr 98%"}, {"frequency_cm-1": 129, "symmetry": "A1g", "relative_intensity": null, "raman_active": true, "kinetic_energy": "Sr 98%"}, {"frequency_cm-1": 133, "symmetry": "A2u (∥ c)", "relative_intensity": 8, "raman_active": false, "kinetic_energy": "Sr 53%, Rh 22%"}, {"frequency_cm-1": 139, "symmetry": "Eg", "relative_intensity": null, "raman_active": true, "kinetic_energy": "Sr 75%, Fe 17%"}, {"frequency_cm-1": 152, "symmetry": "Eu (⊥ c)", "relative_intensity": 0, "raman_active": false, "kinetic_energy": "Rh 45%, Sr 38%, O 16%"}, {"frequency_cm-1": 159, "symmetry": "A2g", "relative_intensity": null, "raman_active": false, "kinetic_energy": "Sr 88%"}, {"frequency_cm-1": 173, "symmetry": "Eg", "relative_intensity": null, "raman_active": true, "kinetic_energy": "Sr 70%, Fe 22%"}, {"frequency_cm-1": 180, "symmetry": "A1u", "relative_intensity": null, "raman_active": false, "kinetic_energy": "Sr 92%"}, {"frequency_cm-1": 183, "symmetry": "Eu (⊥ c)", "relative_intensity": 11, "raman_active": false, "kinetic_energy": "Sr 52%, Rh 33%"}, {"frequency_cm-1": 187, "symmetry": "Eu (⊥ c)", "relative_intensity": 68, "raman_active": false, "kinetic_energy": "Sr 51%, Rh 27%, O 18%"}, {"frequency_cm-1": 203, "symmetry": "Eg", "relative_intensity": null, "raman_active": true, "kinetic_energy": "Sr 44%, O 42%"}, {"frequency_cm-1": 220, "symmetry": "A2g", "relative_intensity": null, "raman_active": false, "kinetic_energy": "O 95%"}, {"frequency_cm-1": 224, "symmetry": "Eu (⊥ c)", "relative_intensity": 2, "raman_active": false, "kinetic_energy": "Fe 76%, Rh 17%"}, {"frequency_cm-1": 226, "symmetry": "A1g", "relative_intensity": null, "raman_active": true, "kinetic_energy": "O 98%"}, {"frequency_cm-1": 236, "symmetry": "Eg", "relative_intensity": null, "raman_active": true, "kinetic_energy": "O 92%", "motion": "stretches Fe–O"}, {"frequency_cm-1": 240, "symmetry": "A1u", "relative_intensity": null, "raman_active": false, "kinetic_energy": "Rh 70%, O 22%"}, {"frequency_cm-1": 246, "symmetry": "A2g", "relative_intensity": null, "raman_active": false, "kinetic_energy": "Fe 51%, O 36%"}, {"frequency_cm-1": 259, "symmetry": "A2u (∥ c)", "relative_intensity": 83, "raman_active": false, "kinetic_energy": "Fe 54%, O 33%"}, {"frequency_cm-1": 269, "symmetry": "A2u (∥ c)", "relative_intensity": 23, "raman_active": false, "kinetic_energy": "O 83%"}, {"frequency_cm-1": 289, "symmetry": "A1u", "relative_intensity": null, "raman_active": false, "kinetic_energy": "O 96%"}, {"frequency_cm-1": 298, "symmetry": "Eg", "relative_intensity": null, "raman_active": true, "kinetic_energy": "O 56%, Fe 38%", "motion": "stretches Fe–O"}, {"frequency_cm-1": 303, "symmetry": "Eu (⊥ c)", "relative_intensity": 2, "raman_active": false, "kinetic_energy": "O 94%"}, {"frequency_cm-1": 350, "symmetry": "Eu (⊥ c)", "relative_intensity": 34, "raman_active": false, "kinetic_energy": "O 88%", "motion": "stretches Fe–O"}, {"frequency_cm-1": 355, "symmetry": "Eg", "relative_intensity": null, "raman_active": true, "kinetic_energy": "O 96%"}, {"frequency_cm-1": 365, "symmetry": "A2g", "relative_intensity": null, "raman_active": false, "kinetic_energy": "O 68%, Fe 30%", "motion": "stretches Fe–O"}, {"frequency_cm-1": 378, "symmetry": "Eg", "relative_intensity": null, "raman_active": true, "kinetic_energy": "O 96%"}, {"frequency_cm-1": 383, "symmetry": "Eu (⊥ c)", "relative_intensity": 8, "raman_active": false, "kinetic_energy": "O 94%"}, {"frequency_cm-1": 383, "symmetry": "A2u (∥ c)", "relative_intensity": 51, "raman_active": false, "kinetic_energy": "O 76%, Rh 23%", "motion": "stretches Fe–O"}, {"frequency_cm-1": 393, "symmetry": "Eu (⊥ c)", "relative_intensity": 18, "raman_active": false, "kinetic_energy": "O 89%"}, {"frequency_cm-1": 458, "symmetry": "A1g", "relative_intensity": null, "raman_active": true, "kinetic_energy": "O 100%", "motion": "stretches Fe–O"}, {"frequency_cm-1": 496, "symmetry": "A1u", "relative_intensity": null, "raman_active": false, "kinetic_energy": "O 93%", "motion": "stretches Fe–O"}, {"frequency_cm-1": 514, "symmetry": "A2u (∥ c)", "relative_intensity": 52, "raman_active": false, "kinetic_energy": "O 78%, Rh 20%", "motion": "stretches Rh–O"}, {"frequency_cm-1": 517, "symmetry": "Eu (⊥ c)", "relative_intensity": 9, "raman_active": false, "kinetic_energy": "O 80%, Rh 20%", "motion": "stretches Rh–O"}, {"frequency_cm-1": 554, "symmetry": "A1u", "relative_intensity": null, "raman_active": false, "kinetic_energy": "O 87%", "motion": "stretches Rh–O"}, {"frequency_cm-1": 559, "symmetry": "Eg", "relative_intensity": null, "raman_active": true, "kinetic_energy": "O 100%", "motion": "stretches Rh–O"}, {"frequency_cm-1": 563, "symmetry": "Eu (⊥ c)", "relative_intensity": 100, "raman_active": false, "kinetic_energy": "O 85%", "motion": "stretches Rh–O"}, {"frequency_cm-1": 590, "symmetry": "Eg", "relative_intensity": null, "raman_active": true, "kinetic_energy": "O 99%", "motion": "stretches Rh–O"}, {"frequency_cm-1": 594, "symmetry": "A2g", "relative_intensity": null, "raman_active": false, "kinetic_energy": "O 99%", "motion": "stretches Rh–O"}, {"frequency_cm-1": 623, "symmetry": "A1g", "relative_intensity": null, "raman_active": true, "kinetic_energy": "O 100%", "motion": "stretches Rh–O"}]}, "ground_state": {"method": "r²SCAN+U", "program": "dft", "energy_above_hull_meV_per_atom": 0, "magnetic_order": "ferromagnetic", "kind_of_order_is_decided_in_this_method": false}, "notes_on_the_results": {"notes": ["The second strongest line, at 259 cm⁻¹, is 83% as strong as the strongest, so a small error could make them change places.", "The Born charges, as means over directions and each element's atoms, are 2.67 for Sr, 3.33 for Fe, 1.32 for Rh and −2.11 for O. A line's dipole needn't follow from the mean Born charges, since their principal values run from 1.89 to 6.22 for Fe, from 1.10 to 1.78 for Rh and from −2.81 to −1.38 for O.", "The remaining notes are on the crystal's structure and ground state.", "The magnetic order is undecided, since the lowest states are too close to rank with confidence.", "The gap depends on the order: in r²SCAN+U and on the same k-points, another state, with opposed spins and no net moment, has a gap that is 0.13 eV wider."]}, "run_times": {"this_property": ["r²SCAN+U finite-difference Γ-point phonons with their ground state (22 atoms, 54 k-points, spin-polarised): 5.0 min on 16 vCPUs (Intel Xeon).", "r²SCAN+U single point with Berry-phase polarisation, 13 runs (22 atoms, 5×5×5 k-mesh, spin-polarised): 7 to 77 s each on 16 vCPUs, summing to 9.8 min.", "HSE06 single point (22 atoms, 3×3×3 k-mesh, spin-polarised): 53 s on 16 vCPUs (Intel Xeon).", "HSE06 DFPT permittivity and Born charges with their ground state (22 atoms, 3×3×3 k-mesh, further k-points of its own for the field's response, spin-polarised): 9.0 min on 32 vCPUs (Intel Xeon).", "Together these used 9.0 vCPU-hours."]}}